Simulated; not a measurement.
{"series": "Wurtzites with 2 Ca on cation sites, in a cell of 48 formula units, stress-free", "what_changes": "the host", "about": "These values are gathered from the members' own records, and the series may have further members that aren't given here. A pair of members is compared in the methods that have both. The methods disagree on it if two put it in opposite orders, each by more than any stated margin, and it's otherwise too close to tell if one is within that margin. Signs are counted likewise. A percentage is null where the mean size is within the margin. Agreement between methods doesn't show that they're right.", "quantities": [{"quantity": "the rock salt phase's energy over the wurtzite phase's, in meV per formula unit", "methods_and_checks": ["DFT, from structures that the learned potential PET-MAD proposed. Each semilocal functional has its own relaxations, and any other method is a single point on those of r²SCAN+rVV10. Rock salt's cations are always quasi-random. The nearest checks against measurements follow, for r²SCAN+rVV10. The dopant's share past which rock salt is lower than wurtzite, against where it first appears in films: 33% off on 4 values (mark 25%). This missed our marks. It's 49% against 35 to 40% in AlScN, 37% against 58% in ZnMgO, and 19% against 30% in AlCrN."], "members": [{"member": "ZnO", "r²SCAN+rVV10": 131.4, "r²SCAN": 185.4, "PBEsol": 201.1, "LDA": 190.5, "HSE06": 243.3}, {"member": "Zn0.67Mg0.33O", "r²SCAN+rVV10": -0.2, "r²SCAN": 48.9, "PBEsol": 54.7, "LDA": 30.1, "HSE06": 100.4}, {"member": "ZnS", "note": "No value, as the rock salt phase distorted past our own limit of 0.40 Å rms."}], "agreement": {"margin": 2.0, "all methods": {"on_each_member's_sign": {"agree": 1, "disagree": 0, "too_close_to_tell": 1}, "on_each_pair's_order": {"agree": 1, "disagree": 0}}, "r²SCAN against r²SCAN+rVV10": {"on_each_member's_sign": {"agree": 1, "disagree": 0, "too_close_to_tell": 1}, "on_each_pair's_order": {"agree": 1, "disagree": 0}, "mean_difference": 51.5, "mean_absolute_difference_as_percent_of_the_mean_size": 78.3, "mean_absolute_difference_in_changes_between_members_as_percent_of_their_mean_size": 3.7}, "PBEsol against r²SCAN+rVV10": {"on_each_member's_sign": {"agree": 1, "disagree": 0, "too_close_to_tell": 1}, "on_each_pair's_order": {"agree": 1, "disagree": 0}, "mean_difference": 62.3, "mean_absolute_difference_as_percent_of_the_mean_size": 94.7, "mean_absolute_difference_in_changes_between_members_as_percent_of_their_mean_size": 11.2}, "LDA against r²SCAN+rVV10": {"on_each_member's_sign": {"agree": 1, "disagree": 0, "too_close_to_tell": 1}, "on_each_pair's_order": {"agree": 1, "disagree": 0}, "mean_difference": 44.7, "mean_absolute_difference_as_percent_of_the_mean_size": 67.9, "mean_absolute_difference_in_changes_between_members_as_percent_of_their_mean_size": 21.9}, "HSE06 against r²SCAN+rVV10": {"on_each_member's_sign": {"agree": 1, "disagree": 0, "too_close_to_tell": 1}, "on_each_pair's_order": {"agree": 1, "disagree": 0}, "mean_difference": 106.0, "mean_absolute_difference_as_percent_of_the_mean_size": 161.5, "mean_absolute_difference_in_changes_between_members_as_percent_of_their_mean_size": 8.6}}}, {"quantity": "the wurtzite phase's gap, in eV", "methods_and_checks": ["DFT, from structures that the learned potential PET-MAD proposed. Each semilocal functional has its own relaxations, and any other method is a single point on those of r²SCAN+rVV10. The gap counts a defect's level. The nearest checks against measurements follow. The HSE06 gap, against AlScN, AlBN, AlYN and ZnMgO films: 12% off on 13 values (mark 10%); the changes are 39% off; 7 of 8 go the right way. This missed our marks."], "members": [{"member": "ZnO", "r²SCAN+rVV10": 1.33, "r²SCAN": 1.38, "PBEsol": 0.85, "LDA": 0.94, "HSE06": 2.68}, {"member": "Zn0.67Mg0.33O", "r²SCAN+rVV10": 2.13, "r²SCAN": 2.17, "PBEsol": 1.59, "LDA": 1.7, "HSE06": 3.43}, {"member": "ZnS", "r²SCAN+rVV10": 2.78, "r²SCAN": 2.78, "PBEsol": 2.17, "LDA": 2.2, "HSE06": 3.49}], "agreement": {"margin": 0.03, "all methods": {"on_each_member's_sign": {"agree": 3, "disagree": 0}, "on_each_pair's_order": {"agree": 3, "disagree": 0}}, "r²SCAN against r²SCAN+rVV10": {"on_each_member's_sign": {"agree": 3, "disagree": 0}, "on_each_pair's_order": {"agree": 3, "disagree": 0}, "mean_difference": 0.03, "mean_absolute_difference_as_percent_of_the_mean_size": 1.4, "mean_absolute_difference_in_changes_between_members_as_percent_of_their_mean_size": 3.4}, "PBEsol against r²SCAN+rVV10": {"on_each_member's_sign": {"agree": 3, "disagree": 0}, "on_each_pair's_order": {"agree": 3, "disagree": 0}, "mean_difference": -0.543, "mean_absolute_difference_as_percent_of_the_mean_size": 26.1, "mean_absolute_difference_in_changes_between_members_as_percent_of_their_mean_size": 9.0}, "LDA against r²SCAN+rVV10": {"on_each_member's_sign": {"agree": 3, "disagree": 0}, "on_each_pair's_order": {"agree": 3, "disagree": 0}, "mean_difference": -0.467, "mean_absolute_difference_as_percent_of_the_mean_size": 22.4, "mean_absolute_difference_in_changes_between_members_as_percent_of_their_mean_size": 13.1}, "HSE06 against r²SCAN+rVV10": {"on_each_member's_sign": {"agree": 3, "disagree": 0}, "on_each_pair's_order": {"agree": 3, "disagree": 0}, "mean_difference": 1.12, "mean_absolute_difference_as_percent_of_the_mean_size": 53.8, "mean_absolute_difference_in_changes_between_members_as_percent_of_their_mean_size": 44.1}}}, {"quantity": "the barrier to uniform reversal by the layered hexagonal structure, in meV per formula unit", "methods_and_checks": ["DFT, from structures that the learned potential PET-MAD proposed. Each semilocal functional has its own relaxations, and any other method is a single point on those of r²SCAN+rVV10. A barrier is its top over the starting state, so it leaves out the larger climb from any lower structure on the way. Barriers have no measured values. The nearest checks against measurements follow, for r²SCAN+rVV10. The steepest slope of a uniform reversal's energy against its polarisation, in stress-free cells, against alloy films' coercive fields: 4.0 times as large on 9 values (mark 50%). This missed our marks. In clamped AlScN it's 6 times. Films switch by nuclei and moving walls. That slope's relative changes, against those of coercive fields: the changes are 39% off; 12 of 14 go the right way. This met our marks."], "members": [{"member": "ZnO", "r²SCAN+rVV10": 100.3, "r²SCAN": 111.5, "PBEsol": 113.6, "LDA": 114.9, "HSE06": 124.3}, {"member": "Zn0.67Mg0.33O", "r²SCAN+rVV10": 46.0, "r²SCAN": 54.7, "PBEsol": 53.3, "LDA": 49.4, "HSE06": 64.9}, {"member": "ZnS", "r²SCAN+rVV10": 317.8, "r²SCAN": 316.5, "PBEsol": 310.0, "LDA": 326.7, "HSE06": 307.6}], "agreement": {"margin": 2.0, "all methods": {"on_each_member's_sign": {"agree": 3, "disagree": 0}, "on_each_pair's_order": {"agree": 3, "disagree": 0}}, "r²SCAN against r²SCAN+rVV10": {"on_each_member's_sign": {"agree": 3, "disagree": 0}, "on_each_pair's_order": {"agree": 3, "disagree": 0}, "mean_difference": 6.2, "mean_absolute_difference_as_percent_of_the_mean_size": 4.6, "mean_absolute_difference_in_changes_between_members_as_percent_of_their_mean_size": 4.6}, "PBEsol against r²SCAN+rVV10": {"on_each_member's_sign": {"agree": 3, "disagree": 0}, "on_each_pair's_order": {"agree": 3, "disagree": 0}, "mean_difference": 4.27, "mean_absolute_difference_as_percent_of_the_mean_size": 6.1, "mean_absolute_difference_in_changes_between_members_as_percent_of_their_mean_size": 7.8}, "LDA against r²SCAN+rVV10": {"on_each_member's_sign": {"agree": 3, "disagree": 0}, "on_each_pair's_order": {"agree": 3, "disagree": 0}, "mean_difference": 8.97, "mean_absolute_difference_as_percent_of_the_mean_size": 5.8, "mean_absolute_difference_in_changes_between_members_as_percent_of_their_mean_size": 4.1}, "HSE06 against r²SCAN+rVV10": {"on_each_member's_sign": {"agree": 3, "disagree": 0}, "on_each_pair's_order": {"agree": 3, "disagree": 0}, "mean_difference": 10.9, "mean_absolute_difference_as_percent_of_the_mean_size": 11.4, "mean_absolute_difference_in_changes_between_members_as_percent_of_their_mean_size": 12.6}}}, {"quantity": "the barrier on the lowest free path found, in meV per formula unit", "methods_and_checks": ["DFT, from structures that the learned potential PET-MAD proposed. Each semilocal functional has its own relaxations, and any other method is a single point on those of r²SCAN+rVV10. A barrier is its top over the starting state, so it leaves out the larger climb from any lower structure on the way. On a free path the rows of atoms needn't reverse in step, so its barrier depends on the cell's size. The main method is r²SCAN+rVV10. The other methods have only the saddle that is highest in the main one. Barriers have no measured values. The nearest checks against measurements follow, for r²SCAN+rVV10. The steepest slope of a uniform reversal's energy against its polarisation, in stress-free cells, against alloy films' coercive fields: 4.0 times as large on 9 values (mark 50%). This missed our marks. In clamped AlScN it's 6 times. Films switch by nuclei and moving walls. That slope's relative changes, against those of coercive fields: the changes are 39% off; 12 of 14 go the right way. This met our marks."], "members": [{"member": "ZnO", "r²SCAN+rVV10": 60.8, "r²SCAN": 55.8, "PBEsol": 53.9, "LDA": 61.2, "HSE06": 49.6}, {"member": "Zn0.67Mg0.33O", "note": "Its rows are in step at its top.", "r²SCAN+rVV10": 45.0, "r²SCAN": 53.7, "PBEsol": 52.4, "LDA": 48.3, "HSE06": 64.1}, {"member": "ZnS", "r²SCAN+rVV10": 79.0, "r²SCAN": 73.4, "PBEsol": 72.4, "LDA": 79.9, "HSE06": 68.4}], "agreement": {"margin": 2.0, "all methods": {"on_each_member's_sign": {"agree": 3, "disagree": 0}, "on_each_pair's_order": {"agree": 2, "disagree": 1}}, "r²SCAN against r²SCAN+rVV10": {"on_each_member's_sign": {"agree": 3, "disagree": 0}, "on_each_pair's_order": {"agree": 3, "disagree": 0}, "mean_difference": -0.633, "mean_absolute_difference_as_percent_of_the_mean_size": 10.4, "mean_absolute_difference_in_changes_between_members_as_percent_of_their_mean_size": 42.1}, "PBEsol against r²SCAN+rVV10": {"on_each_member's_sign": {"agree": 3, "disagree": 0}, "on_each_pair's_order": {"agree": 2, "disagree": 0, "too_close_to_tell": 1}, "mean_difference": -2.03, "mean_absolute_difference_as_percent_of_the_mean_size": 11.3, "mean_absolute_difference_in_changes_between_members_as_percent_of_their_mean_size": 42.1}, "LDA against r²SCAN+rVV10": {"on_each_member's_sign": {"agree": 3, "disagree": 0}, "on_each_pair's_order": {"agree": 3, "disagree": 0}, "mean_difference": 1.53, "mean_absolute_difference_as_percent_of_the_mean_size": 2.5, "mean_absolute_difference_in_changes_between_members_as_percent_of_their_mean_size": 8.5}, "HSE06 against r²SCAN+rVV10": {"on_each_member's_sign": {"agree": 3, "disagree": 0}, "on_each_pair's_order": {"agree": 2, "disagree": 1}, "mean_difference": -0.9, "mean_absolute_difference_as_percent_of_the_mean_size": 22.1, "mean_absolute_difference_in_changes_between_members_as_percent_of_their_mean_size": 89.1}}}, {"quantity": "the polarisation that reverses by the layered hexagonal structure, in μC/cm²", "methods_and_checks": ["DFT, from structures that the learned potential PET-MAD proposed. Each semilocal functional has its own relaxations, and any other method is a single point on those of r²SCAN+rVV10. The nearest checks against measurements follow, for r²SCAN+rVV10. The polarisation, against the remanent one of AlScN, AlBN, AlYN, AlGdN, GaScN and ZnMgO films: 7% off on 15 values (mark 10%); the changes are 37% off; 6 of 6 go the right way. This met our marks."], "members": [{"member": "ZnO", "r²SCAN+rVV10": 83.5, "r²SCAN": 83.0, "PBEsol": 83.9, "LDA": 86.4}, {"member": "Zn0.67Mg0.33O", "r²SCAN+rVV10": 79.9, "r²SCAN": 79.8, "PBEsol": 80.3, "LDA": 82.3}, {"member": "ZnS", "r²SCAN+rVV10": 62.9, "r²SCAN": 62.3, "PBEsol": 63.2, "LDA": 64.8}], "agreement": {"margin": 0.3, "all methods": {"on_each_member's_sign": {"agree": 3, "disagree": 0}, "on_each_pair's_order": {"agree": 3, "disagree": 0}}, "r²SCAN against r²SCAN+rVV10": {"on_each_member's_sign": {"agree": 3, "disagree": 0}, "on_each_pair's_order": {"agree": 3, "disagree": 0}, "mean_difference": -0.4, "mean_absolute_difference_as_percent_of_the_mean_size": 0.5, "mean_absolute_difference_in_changes_between_members_as_percent_of_their_mean_size": 2.4}, "PBEsol against r²SCAN+rVV10": {"on_each_member's_sign": {"agree": 3, "disagree": 0}, "on_each_pair's_order": {"agree": 3, "disagree": 0}, "mean_difference": 0.367, "mean_absolute_difference_as_percent_of_the_mean_size": 0.5, "mean_absolute_difference_in_changes_between_members_as_percent_of_their_mean_size": 0.5}, "LDA against r²SCAN+rVV10": {"on_each_member's_sign": {"agree": 3, "disagree": 0}, "on_each_pair's_order": {"agree": 3, "disagree": 0}, "mean_difference": 2.4, "mean_absolute_difference_as_percent_of_the_mean_size": 3.2, "mean_absolute_difference_in_changes_between_members_as_percent_of_their_mean_size": 4.9}}}]}